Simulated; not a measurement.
{"formula": "AgPuH2Br8", "space_group": "P-1", "property": "electric field gradients and quadrupole couplings", "method": {"name": "r²SCAN+rVV10", "program": "dft", "known_error": "In our tests on 74 crystals, none a known magnet or with a U, 83 quadrupole couplings lay typically 10% from the measured ones, but small ones can be far off, and in four salts with nearly degenerate d orbitals Fe's Mössbauer splittings were mostly 1.6 to 3 times too large."}, "notes": ["The gradients are for atoms at rest. Vzz is the tensor's principal value of largest size. A coupling is the size of eQVzz/h, for the isotope's tabulated quadrupole moment Q (Stone, IAEA, INDC(NDS)-0833, 2021). A site's number counts its element's sites in the structure's order.", "Spin–orbit coupling is left out, which can move the gradients at and beside Pu. In our tests it moved some heavy elements' by next to nothing, and Bi's in Bi₂Se₃ by over half.", "The gradients are those of the magnetic state, whose order, uneven filling of the orbitals or slight distortion can give a site a gradient or an asymmetry that the structure's symmetry forbids. Where it makes a site's atoms differ, the largest is given. An NQR line leaves out the hyperfine field of that order, which would split it.", "Our tests had no ²H.", "The remaining notes are on the crystal's structure and ground state.", "A partly filled 5f shell has several states in r²SCAN, and a calculation can end in one that is up to 0.1 eV per atom above the lowest, with another gap and another ranking of the magnetic orders.", "r²SCAN puts the filled 5f levels of plutonium too high and the empty ones too low, so the real gap may be much wider than r²SCAN's, as it was by 1.5 to 2 eV in our tests of three dioxides.", "r²SCAN+rVV10 can choose the wrong magnetic order, or give one to a crystal that really has none."], "caution": "Some of these results are doubtful; see the notes after them.", "structure": {"cell": {"a": 6.457, "b": 7.464, "c": 6.972, "alpha": 90.08, "beta": 88.66, "gamma": 90.02}, "sites": [["Ag", "1a", 0, 0, 0], ["Pu", "1c", 0, 0.5, 0], ["H", "2i", 0.2592, 0.19, 0.3501], ["Br", "2i", 0.2538, 0.2419, 0.8374], ["Br", "2i", 0.2502, 0.7574, 0.8328], ["Br", "2i", 0.2492, 0.5026, 0.3114], ["Br", "2i", 0.2592, 0.9956, 0.3479]], "relaxed_in": "r²SCAN+rVV10", "starting_structure": "a calculated one from the Alexandria database"}, "values": {"sites": {"Ag": {"Vzz_1e21_V_per_m2": -10.2, "asymmetry": 0.19}, "Pu": {"Vzz_1e21_V_per_m2": null}, "H": {"Vzz_1e21_V_per_m2": 1.63, "asymmetry": 0.03, "isotope": "2H", "quadrupole_coupling_size_MHz": 0.113, "highest_NQR_line_MHz": 0.086}, "Br1": {"Vzz_1e21_V_per_m2": 24.9, "asymmetry": 0.9, "Vzz_axis": "towards a neighbouring Ag", "isotope": "79Br", "quadrupole_coupling_size_MHz": 186, "highest_NQR_line_MHz": 105}, "Br2": {"Vzz_1e21_V_per_m2": 24.8, "asymmetry": 0.91, "Vzz_axis": "towards a neighbouring Ag", "isotope": "79Br", "quadrupole_coupling_size_MHz": 185, "highest_NQR_line_MHz": 105}, "Br3": {"Vzz_1e21_V_per_m2": 8.55, "asymmetry": 0.29, "Vzz_axis": "at 79° to the line to its nearest atom, an H", "isotope": "79Br", "quadrupole_coupling_size_MHz": 63.8, "highest_NQR_line_MHz": 32.4}, "Br4": {"Vzz_1e21_V_per_m2": 59.9, "asymmetry": 0.23, "Vzz_axis": "along b (towards a neighbouring H)", "isotope": "79Br", "quadrupole_coupling_size_MHz": 447, "highest_NQR_line_MHz": 225}}}, "ground_state": {"method": "r²SCAN+rVV10", "program": "dft", "energy_above_hull_meV_per_atom": 20, "magnetic_order": "ferrimagnetic", "kind_of_order_is_decided_in_this_method": false}, "notes_on_the_results": {"notes": ["In 10²¹ V/m², Vzz comes out as −15.8 (asymmetry 0.82) at Pu. That isn't given as a value, since the f shell may be partly filled, and this calculation can't be relied on for which of its orbitals are filled.", "By Löwdin's projections, Br1's p orbital along the axis of Vzz holds 1.63 electrons, and the two across it 1.79 each on average; Br2's p orbital along the axis of Vzz holds 1.63 electrons, and the two across it 1.79 each on average; Br4's p orbital along the axis of Vzz holds 1.34 electrons, and the two across it 1.96 each on average. These counts move charge from anions to cations, so they compare only between sites with like neighbours, and to about 0.03 electron. In our tests such counts followed large changes of a gradient, but not always those of about 10%.", "Where the asymmetry is near 1, Vzz's sign and axis say little.", "The remaining notes are on the crystal's structure and ground state.", "The ground state's moments on plutonium are the spins alone, without the orbital moments that spin–orbit coupling brings. The real moments on plutonium, and their order, may be quite different, or they may vanish.", "The magnetic order is undecided, since the lowest states are too close to rank with confidence.", "The gap depends on the order: in r²SCAN+rVV10 and on the same k-points, another state, with opposed spins and no net moment, has a gap that is 0.09 eV wider."]}, "run_times": {"this_property": ["r²SCAN+rVV10 single point with electric field gradients (12 atoms, 120 k-points, spin-polarised): 96 s on 16 vCPUs (Intel Xeon).", "r²SCAN+rVV10 single point (12 atoms, 120 k-points, spin-polarised): 76 s on 16 vCPUs (Intel Xeon).", "Together these used 46 vCPU-minutes."]}}